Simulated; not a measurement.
{"formula": "Ba5Ru2O9Cl2", "space_group": "P6_3/mmc", "property": "lattice thermal conductivity", "of": {"temperature_K": 600}, "method": {"name": "the phonons' Boltzmann equation with three-phonon, four-phonon and isotope scattering but none by spins, and wave-like tunnelling between branches, on forces from r²SCAN", "program": "The DFT code, phono3py 4.13 and FourPhonon 1.3, with our own scripts for the force constants", "known_error": "In our tests near 300 K, some in PBEsol, crystals that were too anharmonic for this method or had imaginary modes came out at 0.3 to 4 times the measured value."}, "notes": ["An element's sites are numbered in the order in which the structure lists them.", "Wavevectors q are in the reciprocal axes of the conventional cell.", "The remaining notes are on the crystal's structure and ground state.", "A non-collinear magnetic order, of which none was calculated, may be lower.", "r²SCAN can choose the wrong magnetic order, or give one to a crystal that really has none."], "caution": "Some of these results are doubtful; see the notes after them.", "structure": {"cell": {"a": 5.833, "c": 25.083}, "sites": [["Ba", "2c", "1/3", "2/3", 0.25], ["Ba", "4f", "1/3", "2/3", 0.0828], ["Ba", "4f", "1/3", "2/3", 0.6709], ["Ru", "4e", 0, 0, 0.1941], ["O", "6h", 0.8491, 0.6982, 0.25], ["O", "12k", 0.1599, 0.3198, 0.1562], ["Cl", "4f", "1/3", "2/3", 0.5458]], "relaxed_in": "r²SCAN", "starting_structure": "a measured one from the Crystallography Open Database"}, "values": {"conductivity_W_per_m_K": null}, "ground_state": {"method": "r²SCAN", "program": "dft", "energy_above_hull_meV_per_atom": 0, "magnetic_order": "antiferromagnetic"}, "notes_on_the_results": {"notes": ["The conductivity isn't settled, since at 600 K the calculated widths of its phonons are on average 9.6% of their frequencies, and we trust this perturbation theory only up to 8%. Without four-phonon scattering, whose calculated rates are unsure once they are so high, the mean width would be 4.1%. The fitted force constants give no imaginary phonon.", "The solution itself came to 0.70 W/(m K), as a mean over directions. That and the figures below may be far off, and count as no values. In our tests, crystals that were too anharmonic mostly came out at 0.4 to 0.9 times their measured conductivities, but CuI at 4 times. The force constants were fitted to the forces in 20 randomly displaced supercells, with Born charges found by perturbation theory with PBEsol+U, on the crystal as relaxed in that, with a U of 3.5 eV on Ru.", "By direction, the solution came to 0.80 W/(m K) in the plane of a and b, and 0.51 along c.", "The forces are those of the antiferromagnetic state that was calculated, at 0 K. Its spins then have less symmetry than the crystal, so the fit averages the force constants over their domains, and misses the harmonic forces by 0.1%. Heat that the spins carry is left out, and so is their scattering of phonons. That scattering would lower the lattice's part, above all where the spins are disordered. In our test at 300 K, MnF₂, MnO and MnTe, and NiO and Fe₂O₃ with a U, came out at 0.7 to 1.4 times their measured conductivities, but Cr₂O₃ at 3.4 times.", "The heat capacity is 1.92 MJ/(m³ K). In displacements as large as classical thermal motion's, the cubic forces are 24% of the harmonic ones. The strongest bonds set that figure, which says little of a loosely held atom. Over all the modes, most of which carry little heat, the phonons' widths are on average 9.6% of their frequencies, and would be 4.1% without four-phonon scattering. Four-phonon collisions make 23% of the scattering of those that carry the heat.", "Half of the heat is carried by phonons below 44 cm⁻¹, and nine tenths below 503, in a spectrum that reaches 763. Half is carried by free paths of over 3.4 nm, in modes that hold 0.96% of the heat capacity. Half is carried by phonons that are faster than 2.2 km/s, and half by those that live longer than 1.6 ps. These medians follow whichever modes still carry the heat, so more scattering can raise them.", "By frequency, in steps of 100 cm⁻¹ from zero, the shares of the heat are 65, 15, 3, 3, 3, 3 and 6%, with 2% above 700. By branch, counted from the lowest at each wavevector, the first 6 carry 9, 14, 8, 5, 14 and 9%, and the other 102 together 40%.", "These are the 8 modes with the largest shares of the heat on this mesh of 147 wavevectors, each with its number of equivalent wavevectors, its frequency, speed and lifetime, and their joint share: branch 5 at q = (1/7, 0, 1/3), ×12, 43 cm⁻¹, 3.7 km/s, 2.8 ps, 7.8%; branch 2 at q = (1/7, 0, 1/3), ×12, 25 cm⁻¹, 2.4 km/s, 5.4 ps, 6.0%; branch 6 at q = (1/7, 0, 1/3), ×12, 44 cm⁻¹, 3.4 km/s, 3.7 ps, 5.1%; branch 5 at q = (0, 0, 1/3), ×2, 20 cm⁻¹, 4.2 km/s, 14 ps, 4.1%; branch 2 at q = (1/7, 0, 0), ×6, 24 cm⁻¹, 2.4 km/s, 5.9 ps, 4.1%; branch 1 at q = (1/7, 0, 1/3), ×12, 22 cm⁻¹, 2.2 km/s, 4.0 ps, 4.0%; branch 3 at q = (1/7, 0, 1/3), ×12, 27 cm⁻¹, 2.2 km/s, 4.5 ps, 2.7%; branch 6 at q = (1/7, 0, 0), ×6, 43 cm⁻¹, 3.7 km/s, 3.3 ps, 2.7%. The modes nearest Γ also stand for the longer waves that the mesh misses, so their shares, and those of the lowest frequencies, depend on the mesh. The four-phonon rates are sampled at random, so the lifetime and share of a mode that is scattered mostly that way can be far off.", "It would be 30% higher without four-phonon scattering, 1% higher with one isotope of each element, and 1% lower by relaxation times, which treat every collision as resisting the flow. Tunnelling between modes gives 40% of it, or 0.28 W/(m K), which is left out of the shares of the heat above. Our own correction for the longest sound waves, which phono3py's mesh samples poorly, gives 6% of the conductivity. In grains of 100 nm, whose walls scatter every phonon, it is 0.67 W/(m K), or 96% as much. That includes 0.28 W/(m K) of tunnelling, which was calculated again with the walls' scattering added to the modes' widths. Of the heat in those grains, tunnelling aside, half is carried below 44 cm⁻¹ and nine tenths below 508, and the lowest three branches carry 30%. With tunnelling, the conductivity within such a grain is 0.77 W/(m K) along a, 0.77 along b and 0.47 along c. Tunnelling isn't calculated again for the mean values without four-phonon scattering and with one isotope of each element, but is held at 0.28 W/(m K).", "By the fitted force constants, the lowest optical mode at Γ is 15 cm⁻¹, moving the atoms mostly perpendicular to c, with 65% of its kinetic energy on Ba (27% on Ba3 and 23% on Ba2), 20% on Ru and 14% on O; and the lowest mode of the waves that double the cell, at A, is 10 cm⁻¹, moving the atoms mostly perpendicular to c, with 63% of its kinetic energy on Ba (26% on Ba3 and 24% on Ba2), 19% on Ru and 13% on O. Under 40 cm⁻¹ the fit can be off by tens of cm⁻¹, and can hide a weak instability. A mode can be low because its atoms are heavy, so these shares needn't show which atom is held most loosely.", "At 600 K its phonons are strongly damped. Heat then also shifts their frequencies, which is left out, and can change the value by a third or more.", "In its harmonic spectrum, by frozen waves, a mode at Γ or on the zone's boundary is too soft, beside the calculation's noise, to be sure of its frequency or that it's real.", "The remaining notes are on the crystal's structure and ground state.", "Without a U, the gap in r²SCAN of a compound with moments on an open d shell can be several times too narrow.", "The ground state leaves out spin–orbit coupling, which is strong on Ru, and can change or remove the moments, and with them the order and any gap."]}, "run_times": {"this_property": ["Drawing of randomly displaced supercells: 5 s on 4 vCPUs (AMD EPYC).", "r²SCAN single point, 20 runs (spin-polarised): from 2.4 min (216 atoms, 3 k-points) to 6.2 min (288 atoms, 4 k-points) on 16 vCPUs (AMD EPYC), summing to 91 min.", "r²SCAN single point, 4 runs (360 atoms, 4 k-points, spin-polarised): 5.7 to 7.6 min each on 32 vCPUs (Intel Xeon), summing to 28 min.", "PBEsol+U single point, 2 runs (72 atoms, spin-polarised): 19 s (8 k-points) and 42 s (30 k-points) on 16 vCPUs (AMD EPYC).", "PBEsol+U relaxation (72 atoms, 8 k-points, spin-polarised, 6 steps): 68 s on 16 vCPUs (AMD EPYC).", "PBEsol+U single point with band energies, 5 runs (72 atoms, 30 k-points, spin-polarised): from 66 s (bands at 12 k-points) to 1.9 min (bands at 35 k-points) on 16 vCPUs (AMD EPYC), summing to 7.2 min.", "PBEsol+U DFPT permittivity and Born charges with their ground state (72 atoms, 12 k-points, further k-points of its own for the field's response, spin-polarised): 3.5 min on 16 vCPUs (AMD EPYC).", "phono3py and FourPhonon, phonon Boltzmann transport with three-phonon scattering and randomly sampled four-phonon processes, after a fit of force constants to given forces (36 atoms, 147 three-phonon q-points): 7.2 min on 16 vCPUs (AMD EPYC).", "Together these used 44 vCPU-hours."]}}